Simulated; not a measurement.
{"formula": "ScPd4CuGa2", "space_group": "P4/mmm", "property": "Bader charges", "method": {"name": "r²SCAN, with Bader's analysis of the density", "program": "our DFT code", "known_error": "In our tests on over 100 crystals, our DFT code's and VASP's mean charges of an element differed by 0.01 e in the median, and by about 0.3 e at most, in perchlorates, where our DFT code's match a calculation with all the electrons."}, "notes": ["Sites are numbered by element in the order of the structure's list, and are given only where an element's atoms differ by 0.05 e or more.", "A Bader charge is not an oxidation state: in a salt it's usually smaller, and in an alloy it also counts how the atoms share the space.", "Our own script averages the atoms' charges, and gives any maximum of the density on a bond between two like atoms of a non-metal or metalloid to those atoms.", "Electrons between the atoms, as in an electride, count as an atom's unless the density has a maximum there."], "values": {"mean_charges_e": {"Sc": 1.63, "Pd": -0.66, "Cu": 0.22, "Ga": 0.39}, "charges_of_unlike_sites_e": {"Ga1": 0.46, "Ga2": 0.33}, "mean_basin_volumes_Å3": {"Sc": 9.6, "Pd": 17.7, "Cu": 11.5, "Ga": 13.1}}, "structure": {"cell": {"a": 4.382, "c": 6.163}, "sites": [["Sc", "1a", 0, 0, 0], ["Pd", "4i", 0, 0.5, 0.2605], ["Cu", "1d", 0.5, 0.5, 0.5], ["Ga", "1b", 0, 0, 0.5], ["Ga", "1c", 0.5, 0.5, 0]], "relaxed_in": "r²SCAN", "starting_structure": "a calculated one from the Open Quantum Materials Database"}, "ground_state": {"method": "r²SCAN", "program": "our DFT code", "energy_above_hull_meV_per_atom": 44, "magnetic_order": "none"}, "run_times": {"this_property": ["Our DFT code, r²SCAN single point with Bader charges (8 atoms, 720 k-points): 20 s on 4 vCPUs (AMD EPYC)."]}}